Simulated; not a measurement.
{"formula": "Er2Mn2O7", "space_group": "Fd-3m", "property": "surface energy and band edges", "of": {"face": "(1 1 1)", "terminations": ["3 O, with ErMn3 at 0.45 Å beneath it as cut", "3 O, with O at 0.26 Å beneath it as cut"]}, "method": {"name": "r²SCAN+U (U = 1.7 eV on Mn) on a slab", "program": "our DFT code"}, "notes": ["The cut breaks 9.5 Er–O (2.13 to 2.42 Å) and 7.1 Mn–O (1.91 Å) bonds per nm², for the two new faces together.", "The slab's two sides differ, so its energy and stress are their means, and any pair of numbers is in the order of the terminations.", "With a U, the d or f electrons at a face may have several states, and no other was sought.", "The slab is bare and stoichiometric. A learned potential (PET-OMat) chose its cut.", "The remaining notes are on the crystal's structure and ground state.", "Er is calculated as trivalent, with its 4f electrons held in the core, so their moment and levels are left out. Its PAW file is pslibrary's, regenerated with an added f projector that was set by agreement with VASP.", "In our tests on oxides, the gap in r²SCAN with a U missed measured ones by 0.5 eV on average, and was about as often too wide as too narrow.", "r²SCAN+U can choose the wrong magnetic order, or give one to a crystal that really has none."], "caution": "Some of these results are doubtful; see the notes after them.", "structure": {"origin_choice": 2, "cell": {"a": 9.847}, "sites": [["Er", "16c", 0, 0, 0], ["Mn", "16d", 0.5, 0.5, 0.5], ["O", "8a", 0.125, 0.125, 0.125], ["O", "48f", 0.4202, 0.125, 0.125]], "relaxed_in": "r²SCAN+U (U = 1.7 eV on Mn)", "starting_structure": "a measured one from the Crystallography Open Database", "slab": {"atoms": 66, "thickness_A": 17.1, "surface_cell": {"a": 6.96, "b": 6.96, "gamma": 120.0}}}, "values": {"mean_surface_energy_J_per_m2": null, "ionisation_energy_eV": null, "electron_affinity_eV": null}, "ground_state": {"method": "r²SCAN+U", "program": "our DFT code", "energy_above_hull_meV_per_atom": 0, "magnetic_order_without_4f_moments": "ferromagnetic"}, "notes_on_the_results": {"notes": ["As cut, the slab has an electric field inside, from a polar cut or from charge that passes between its sides, and it wasn't relaxed. Another termination of this face needn't have one. Such a field tilts a slab's levels, and makes its energy depend on its thickness. So its figures are unreliable, and none is given as a value."], "on_the_method": {"known_error": "None applies, since it gives no value."}}, "run_times": {"this_property": ["The learned potential PET-OMat, first guess at the structure, which DFT may not use (22 atoms): 9 s on 4 vCPUs (AMD EPYC).", "The learned potential PET-OMat, screening and relaxations of candidate slabs, 8 runs: from 7 s (at most 96 atoms) to 5.9 min (at most 200 atoms, 4 faces) on 16 vCPUs, summing to 15 min.", "Our DFT code, r²SCAN+U single point, 23 runs (spin-polarised): from 42 s (22 atoms, 170 k-points) to 16 min (198 atoms, 10 k-points, cell with vacuum) on 16 vCPUs, summing to 2.5 h.", "Our DFT code, r²SCAN+U single point, 4 runs (22 atoms, spin-polarised): from 29 s (45 k-points) to 80 s (72 k-points) on 4 vCPUs (Intel Xeon), summing to 3.6 min.", "Our DFT code, r²SCAN+U single point, 7 runs (spin-polarised, cell with vacuum): from 18 min (132 atoms, 40 k-points) to 65 min (198 atoms, 32 k-points) on 32 vCPUs (Intel Xeon), summing to 3.5 h.", "Our DFT code, r²SCAN+U relaxation in a fixed cell, 6 runs (spin-polarised, cell with vacuum): from 3.2 min (88 atoms, 6 k-points, 7 steps) to 16 min (88 atoms, 18 k-points, 5 steps) on 16 vCPUs, summing to 53 min.", "Our DFT code, r²SCAN+U relaxation in a fixed cell, 2 runs (spin-polarised, cell with vacuum): 13 min (198 atoms, 8 k-points, 8 steps) and 21 min (176 atoms, 18 k-points, 7 steps) on 32 vCPUs (Intel Xeon).", "Our DFT code, r²SCAN+U single point with band energies (176 atoms, 32 k-points, bands at 15 k-points, spin-polarised, cell with vacuum): 37 min on 32 vCPUs (Intel Xeon).", "Our DFT code, r²SCAN+U single point with band energies (22 atoms, 3×3×3 k-mesh, bands at 1 k-point, spin-polarised): 12 s on 4 vCPUs (Intel Xeon).", "Our DFT code, r²SCAN+U single point with band energies (198 atoms, 10 k-points, bands at 14 k-points, spin-polarised, cell with vacuum): 23 min on 16 vCPUs (Intel Xeon).", "Our DFT code, HSE06 single point with band energies (22 atoms, 3×3×3 k-mesh, bands at 1 k-point, spin-polarised): 1.8 min on 16 vCPUs (Intel Xeon).", "Our DFT code, HSE06 single point, out of memory (110 atoms, 9 k-points, spin-polarised, cell with vacuum): 2.4 min on 16 vCPUs (Intel Xeon).", "Our DFT code, HSE06 single point, unfinished (88 atoms, 6 k-points, spin-polarised, cell with vacuum): 5.0 h on 32 vCPUs (Intel Xeon).", "Our DFT code, HSE06 single point (132 atoms, 3 k-points, spin-polarised, cell with vacuum): 2.8 h on 32 vCPUs (Intel Xeon).", "Together these used 464 vCPU-hours.", "These runs were for 8 cuts of its faces together."]}}